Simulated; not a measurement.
{"formula": "SrBi2Ta2O9", "space_group": "Aea2", "property": "Bader charges", "method": {"name": "r²SCAN, with Bader's analysis of the density", "program": "our DFT code", "known_error": "In our tests on over 100 crystals, our DFT code's and VASP's mean charges of an element differed by 0.01 e in the median, and by about 0.3 e at most, in perchlorates, where our DFT code's match a calculation with all the electrons."}, "notes": ["Sites are numbered by element in the order of the structure's list, and are given only where an element's atoms differ by 0.05 e or more.", "A Bader charge is not an oxidation state: in a salt it's usually smaller, and in an alloy it also counts how the atoms share the space.", "Our own script averages the atoms' charges, and gives any maximum of the density on a bond between two like atoms of a non-metal or metalloid to those atoms.", "The values leave out spin–orbit coupling."], "values": {"mean_charges_e": {"Sr": 1.64, "Bi": 1.97, "Ta": 3.03, "O": -1.29}, "charges_of_unlike_sites_e": {"O1": -1.39, "O2": -1.25, "O3": -1.32, "O4": -1.32, "O5": -1.23}, "mean_basin_volumes_Å3": {"Sr": 15.3, "Bi": 19.9, "Ta": 9.0, "O": 13.6}}, "structure": {"cell": {"a": 5.554, "b": 25.159, "c": 5.585}, "sites": [["Sr", "4a", 0, 0, 0], ["Bi", "8b", -0.0065, 0.2003, 0.1081], ["Ta", "8b", -0.0004, 0.0833, 0.5016], ["O", "4a", 0, 0, 0.4866], ["O", "8b", -0.0113, 0.158, 0.477], ["O", "8b", 0.2384, 0.076, 0.2304], ["O", "8b", 0.2405, 0.4256, 0.2508], ["O", "8b", 0.2545, 0.2499, 0.8035]], "relaxed_in": "r²SCAN", "starting_structure": "a calculated one from the Open Quantum Materials Database"}, "ground_state": {"method": "r²SCAN", "program": "our DFT code", "energy_above_hull_meV_per_atom": 5, "magnetic_order": "none"}, "notes_on_the_results": {"notes": ["The remaining notes are on the crystal's structure and ground state.", "The crystal lies 5 meV per atom above another structure of this formula, a measured one (COD 1525918) in space group Cmc2_1.", "Without spin–orbit coupling, a wide gap in r²SCAN of an oxide of Bi is typically within about 10% of the measured edge of absorption."]}, "run_times": {"this_property": ["Our DFT code, r²SCAN single point with Bader charges (28 atoms, 100 k-points): 18 s on 16 vCPUs (AMD EPYC)."]}}